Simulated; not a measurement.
{"formula": "Y3CuAl3Sn2", "space_group": "P-62m", "property": "Mössbauer parameters", "of": {"nucleus": "119Sn"}, "method": {"name": "r²SCAN", "program": "dft", "known_error": "In our tests its isomer shifts missed 27 measured ones by 0.12 mm/s on average, and its splittings were typically a quarter off, and too large for tin(II)."}, "notes": ["The parameters are for atoms at rest. Velocities are for the γ ray of 23.87 keV. The splitting has the sign of eQVzz, for the excited level's tabulated quadrupole moment Q of −132 mb (Stone, IAEA, INDC(NDS)-0833, 2021).", "The isomer shift is against CaSnO₃ or SnO₂, from the density at the nucleus by a straight line that is fitted to the measured shifts of 27 sites. How well it ranks similar crystals hasn't been tested.", "Spin–orbit coupling is left out, which can move the gradients at and beside Sn. In our tests it moved some heavy elements' by next to nothing, and Bi's in Bi₂Se₃ by over half."], "values": {"sites": {"Sn": {"isomer_shift_mm_per_s": 1.81, "quadrupole_splitting_mm_per_s": 1.22, "Vzz_1e21_V_per_m2": -14.7, "asymmetry": 0, "Vzz_axis": "along c"}}}, "structure": {"cell": {"a": 7.285, "c": 4.271}, "sites": [["Y", "3f", 0.3866, 0, 0], ["Cu", "1a", 0, 0, 0], ["Al", "3g", 0.7788, 0, 0.5], ["Sn", "2d", "1/3", "2/3", 0.5]], "relaxed_in": "r²SCAN", "starting_structure": "a calculated one from the Alexandria database"}, "ground_state": {"method": "r²SCAN", "program": "dft", "energy_above_hull_meV_per_atom": 30, "magnetic_order": "none"}, "notes_on_the_results": {"notes": ["By Löwdin's projections, Sn's valence shell holds 1.26 s and 3.08 p electrons, of which the p orbital along the axis of Vzz holds 1.16 electrons, and the two across it 0.96 each on average. These counts move charge from anions to cations, so they compare only between sites with like neighbours, and to about 0.03 electron. In our tests an imbalance of under 0.2 electron followed the gradient poorly. In a few test crystals an s electron was worth about +3.6 mm/s of shift, and a p electron −0.4."]}, "run_times": {"this_property": ["r²SCAN single point with electric field gradients (9 atoms, 2,299 k-points): 15 s on 16 vCPUs (AMD EPYC).", "r²SCAN single point with electric field gradients (9 atoms, 1,215 k-points): 35 s on 4 vCPUs (AMD EPYC).", "r²SCAN single point (9 atoms, 588 k-points): 24 s on 4 vCPUs (AMD EPYC).", "Together these used 7.9 vCPU-minutes."]}}